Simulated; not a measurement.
{"formula": "YOF", "space_group": "P2_1/c", "property": "point defect", "of": {"defect": "interstitial H"}, "method": {"name": "r²SCAN supercell at one k-point, searched from several starting structures in PBEsol, corrected for its size, and set against HSE06's band edges", "program": "VASP 6.6.1, with our DFT code for the band edges and the permittivity, and pydefect 0.10.1 for the correction", "known_error": "Hydrogen's levels were 0.07 eV from measured ones on average in eight semiconductors, though in wide gaps it came out deep where a shallow state is also seen; formation energies were 0.5 eV off for Schottky and Frenkel pairs, nearly all in halides, and a like calculation of neutral oxygen vacancies was 0.8 eV off."}, "notes": ["Charges from +1 to −1 were calculated, in a supercell of 72 atoms whose images lie 10.2 Å apart. There, at one mean-value k-point, away from Γ, VASP relaxed eleven defect structures with PBEsol, and then, with r²SCAN, the best at each charge that the defect held. A relaxation stops, often at its first step in the second functional, once it is predicted to gain under 4 meV more in the first or 8 meV in the second, and that gain is counted. One that runs out of steps may have up to 50 meV left. The size correction (after Kumagai and Oba) uses a static permittivity of 7.5 to 11.3 by axis.", "Only its likeliest places were calculated, so a lower one may have been missed. Only the nearest neighbours are listed, so longer bonds may be left out. HSE06 often makes so wide a gap too narrow, by a few tenths of an eV or, in the widest, by over 2 eV, so levels may lie further from one edge or both than is given, and one just inside the true gap may be missed. The edges' error also passes into the formation energies of charged states, and of those with a shallow or localised carrier.", "The remaining notes are on the crystal's structure and ground state.", "The gap in r²SCAN is typically 20 to 30% too narrow, by our tests."], "structure": {"cell": {"a": 5.607, "b": 5.502, "c": 5.596, "beta": 99.7}, "sites": [["Y", "4e", 0.1953, 0.0245, 0.2863], ["O", "4e", 0.036, 0.7478, 0.51], ["F", "4e", 0.4468, 0.1868, 0.6422]], "relaxed_in": "r²SCAN", "starting_structure": "a calculated one from the Alexandria database"}, "values": {"host_band_gap_eV": 6.66, "stable_charges": [1, -1], "transition_levels": [{"charges": "+1/-1", "above_valence_band_eV": 3.77, "below_conduction_band_eV": 2.89}], "formation_energy_with_fermi_level_at_valence_band_top_eV": {"+1": -1.71, "-1": 5.83}, "formation_energy_with_fermi_level_in_mid_gap_eV": 1.62, "growth_for_these_energies": {"favours_the_defect": "most", "chemical_potentials_from_elements_at_0_K_eV": {"H": -0.71}, "in_equilibrium_with": ["H₂ gas at 1000 K and 1 bar"]}}, "ground_state": {"method": "r²SCAN", "program": "our DFT code", "energy_above_hull_meV_per_atom": 6, "magnetic_order": "none"}, "notes_on_the_results": {"notes": ["Aligned by the mean electrostatic potential, HSE06's valence-band top lies 0.74 eV below r²SCAN's, and its conduction-band bottom 0.32 eV above r²SCAN's, whose gap is 5.60 eV with the supercell's settings. Unless it is said below, a deep level stays put while those edges move, so its depth changes by that edge's shift.", "The level (+1/−1) takes more than one electron at once (negative U), and there the charge 0 lies 1.08 eV higher.", "At a charge of +1, it has 1 O at 0.99 Å. At a charge of −1, it has 3 Y at 2.43 to 2.62 Å, 4 F at 2.47 to 2.89 Å and 2 O at 2.79 to 2.89 Å, and 2 F atoms have moved 0.7 to 0.8 Å away from it.", "With the Fermi level at the valence-band top, the formation energy is 3.14 eV at a charge of 0. By these runs that charge is never stable.", "H₂ is taken as no richer than at 1000 K and 1 bar, and all else is at 0 K. Steam and hydrogen's other gaseous compounds are counted only as solids at 0 K, so in a crystal that hydrogen reduces easily the true formation energy is higher. With the Fermi level less than 1.71 eV above the valence-band top, or less than 0.83 eV below the conduction-band bottom, its energy is below zero, so it would form until it had pushed the Fermi level back.", "The remaining notes are on the crystal's structure and ground state.", "The crystal lies 6 meV per atom above another structure of this formula, a measured one (COD 2106385) in space group R-3m."]}, "run_times": {"this_property": ["Our DFT code, r²SCAN single point (12 atoms, 60 k-points): 8 s on 4 vCPUs (AMD EPYC).", "Our DFT code, HSE06 single point with band energies (12 atoms, 36 k-points, bands at 5 k-points): 42 s on 16 vCPUs (AMD EPYC).", "Our DFT code, r²SCAN single point with band energies (12 atoms, 126 k-points, bands at 4 k-points): 10 s on 4 vCPUs (AMD EPYC).", "Our DFT code, r²SCAN DFPT Γ-point phonons, permittivity and Born charges with their ground state (12 atoms, 60 k-points, further k-points of its own for the field's response): 19 s on 16 vCPUs (AMD EPYC).", "pydefect, finite-size charge corrections, 11 runs: 2 to 3 s each on 4 vCPUs, summing to 25 s.", "Its runs, timed or not, include those on the perfect crystal, and any on an element, but not those behind its hull of competing phases."]}}